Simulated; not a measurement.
{"formula": "CsTlSiSeS2", "space_group": "C2/m", "property": "band gap", "method": {"name": "HSE06, without phonons or spin–orbit coupling, but for the values that name the coupling", "program": "dft", "known_error": "In our tests on 150 semiconductors to which it gave 1 to 4 eV, HSE06 missed the measured gap by 0.3 eV on average, and was up to about 1 eV too narrow in ionic ones."}, "notes": ["HSE06's band edges were sought on its k-mesh, at points where the ground state's bands lie at or near their edges, and where its own levels pointed to a narrower gap. So a place that symmetry doesn't fix is usually taken from those bands, and is only rough.", "The change that spin–orbit coupling makes to the gap is from HSE06 made self-consistent with it.", "In our tests on 16 gaps under 4 eV, HSE06 with the coupling was 0.2 eV narrower than measured on average, and it can be 1 eV narrower in an ionic crystal.", "Coordinates of k are in the reciprocal axes of the conventional cell."], "values": {"band_gap_eV": 3.11, "gap_type": "indirect", "valence_top_at": "zone-boundary point k = (0.5, 0.5, 0)", "conduction_bottom_at": "near k = (0, 0, 0.33)", "least_direct_gap_eV": 3.37, "least_direct_gap_at": "zone-boundary point k = (0.5, 0.5, 0)", "band_gap_with_spin_orbit_eV": 3.04, "least_direct_gap_with_spin_orbit_eV": 3.2}, "structure": {"cell": {"a": 13.633, "b": 6.898, "c": 9.928, "beta": 128.33}, "sites": [["Cs", "4i", 0.2156, 0, 0.8385], ["Tl", "4i", 0.4057, 0, 0.6165], ["Si", "4i", 0.1152, 0, 0.1815], ["Se", "4i", 0.1166, 0, 0.4075], ["S", "4g", 0, 0.2333, 0], ["S", "4i", 0.2942, 0, 0.2511]], "relaxed_in": "r²SCAN+rVV10", "starting_structure": "a calculated one from the Open Quantum Materials Database"}, "ground_state": {"method": "r²SCAN+rVV10", "program": "dft", "energy_above_hull_meV_per_atom": 0, "band_gap_eV": 2.67, "band_gap_with_spin_orbit_eV": 2.6, "magnetic_order": "none"}, "run_times": {"this_property": ["HSE06 single point with band energies, 2 runs (12 atoms): 12 s (36 k-points, bands at 5 k-points) and 13 s (16 k-points, bands at 2 k-points) on 16 vCPUs.", "HSE06+SOC single point with band energies (12 atoms, 16 k-points, bands at 2 k-points): 50 s on 16 vCPUs (AMD EPYC).", "Together these used 20 vCPU-minutes."]}}